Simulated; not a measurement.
{"formula": "Na2MgPdH6", "space_group": "P4/mmm", "property": "optical response and colour of a metal", "method": {"name": "r²SCAN", "program": "dft", "known_error": "In our tests on 21 metals, its reflectance near 633 nm missed the measured one by 4 percentage points in the median, but by 19 to 28 in copper, TiN and AuAl₂, and in an earlier test by 38 in VN."}, "notes": ["The spectrum is that of independent particles, without local fields or spin–orbit coupling. The free electrons' damping isn't calculated, but taken as 0.1 eV. The transitions between bands are smeared by 0.1 eV, and their lifetimes, which would smooth peaks and dips, are left out.", "The lowest plasmon is taken as the first energy at which ε₁ rises through zero with an ε₂ under 2, or under 5 if that zero is sharp. The strongest peak of energy loss can lie far higher."], "values": {"unscreened_plasma_energy_of_free_electrons_eV": 4.23, "least_unscreened_plasma_energy_over_polarisations_eV": 0.73, "polarisation_of_plasmon_and_onset": "across c", "lowest_plasmon_eV": 2.81, "interband_onset_eV": null, "width_of_clear_window_above_plasmon_eV": 0.1, "reflectance_percent": {"450 nm": 22, "550 nm": 58, "633 nm": 60, "650 nm": 61}, "permittivity_at_633_nm": {"ε1": -1.7, "ε2": 0.96}, "interband_ε2": {"0.5 eV": 7.4, "0.75 eV": 3.1, "1 eV": 3.6, "1.25 eV": 3.7, "1.5 eV": 1.7, "2 eV": 0.67, "3 eV": 1.2, "5 eV": 2.8}, "plasmonic_quality_−ε1/ε2_at_633_nm": 1.8, "colour_CIELAB": {"L*": 80, "a*": -11, "b*": 36, "C*": 37}, "sunlight_absorbed_by_an_opaque_piece_percent": 45, "daylight_through_a_10_nm_film_percent": 76, "width_of_hyperbolic_range_eV": 2.27, "absorption_of_a_small_sphere_in_water_um2_per_um3": {"400 to 700 nm": 46, "700 to 1350 nm": 4.7}, "mean_interband_ε2_from_800_to_2500_nm": 3.6}, "structure": {"cell": {"a": 3.743, "c": 7.29}, "sites": [["Na", "2g", 0, 0, 0.273], ["Mg", "1c", 0.5, 0.5, 0], ["Pd", "1d", 0.5, 0.5, 0.5], ["H", "2e", 0, 0.5, 0.5], ["H", "2f", 0, 0.5, 0], ["H", "2h", 0.5, 0.5, 0.2698]], "relaxed_in": "r²SCAN", "starting_structure": "a calculated one from the Alexandria database"}, "ground_state": {"method": "r²SCAN", "program": "dft", "energy_above_hull_meV_per_atom": 32, "magnetic_order": "none"}, "notes_on_the_results": {"notes": ["A reflectance is a flat surface's at normal incidence, and the colour is that of its mirror reflection in daylight. They and ε are means over polarisations. The film is free-standing, and the sunlight is AM1.5G. The sphere is far smaller than the wavelength, and a value for a range is a mean over photon energy.", "The crystal is so anisotropic that the film is calculated from the whole tensor of ε, and not from its mean. The film's value is the daylight that passes through flat grains which are much wider than the wavelength, averaged over all their orientations, for unpolarised light that falls face on. A single crystal 10 nm thick would pass 56 to 89%, depending on its orientation. A film whose grains are far smaller than its thickness would pass 72%, by Bruggeman's effective medium. We haven't tested either model of the grains against a measured film, and grains of a size between them can give a value outside both.", "The free electrons' plasma energy is 4.23 eV (5.2 across c and 0.7 along c). The plasmon is given for light polarised across c, where the crystal conducts best. With the transitions between bands, the lowest plasmon lies at 2.81 eV, where that polarisation's ε₁ rises through zero and ε₂, with the free electrons' part, is 0.96. By axis, the lowest plasmons are: 2.81 eV across c and 0.31 eV along c.", "Up to 8 eV, the mean ε₂ of the transitions between bands has local peaks of 5.0 at 1.1 eV, 4.8 at 4.3 eV and 5.6 at 7.1 eV. For light polarised across c, the ε₂ of the transitions between bands is already over 1 at 0.3 eV, the lowest energy that is looked at, so no onset is given. But it falls under 1 higher up. Counting only energies below 5 eV, it stays there longest from 1.99 eV, and that stretch ends at 2.91 eV. It stays under 1 from the plasmon up to 2.91 eV, which is a clear window of 0.10 eV.", "At 633 nm, by axis, ε is −5.3 + 1.4i across c and 5.3 + 0.09i along c. Depending on the polarisation, it reflects 83% across c and 16% along c, a contrast of 67 points.", "Between 0.5 and 5 eV, a small sphere of it in water absorbs with its most prominent peak at 2.20 eV, where its cross-section for each volume is 162 μm² per μm³ and ε is −3.4 + 0.94i for the polarisation that absorbs most. The sphere's plasmon needs ε₁ near −3.5 and a small ε₂.", "From 0.36 eV to 2.63 eV the crystal is hyperbolic: ε₁ is negative for one polarisation and positive for another, and in both larger in size than ε₂. The loss matters least at 0.73 eV, where ε is −47 + 12i across c and 4.2 + 0.18i along c. Its lower end is set by the positive ε₁, and just beyond it ε is 1.0 + 1.2i along c. Its upper end is set by the negative ε₁, and just beyond it ε is −0.66 + 0.70i across c."]}, "run_times": {"this_property": ["r²SCAN single point with independent-particle optics (10 atoms, 576 k-points, 67 bands, k·p interpolation between the k-points): 42 s on 4 vCPUs (Intel Xeon)."]}}